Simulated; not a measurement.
{"formula": "Nb2PdS6", "space_group": "C2/m", "property": "optical response and colour of a metal", "method": {"name": "r²SCAN+rVV10", "program": "dft", "known_error": "In our tests on 21 metals, its reflectance near 633 nm missed the measured one by 4 percentage points in the median, but by 19 to 28 in copper, TiN and AuAl₂, and in an earlier test by 38 in VN."}, "notes": ["The spectrum is that of independent particles, without local fields or spin–orbit coupling. The free electrons' damping isn't calculated, but taken as 0.1 eV. The transitions between bands are smeared by 0.1 eV, and their lifetimes, which would smooth peaks and dips, are left out.", "A reflectance is a flat surface's at normal incidence, and the colour is that of its mirror reflection in daylight. They and ε are means over polarisations. The film is free-standing and has that mean ε, and the sunlight is AM1.5G. The sphere is far smaller than the wavelength, and a value for a range is a mean over photon energy.", "Local fields would change ε most for light polarised perpendicular to its layers.", "The lowest plasmon is taken as the first energy at which ε₁ rises through zero with an ε₂ under 2, or under 5 if that zero is sharp. The strongest peak of energy loss can lie far higher. Over 8 eV ε₁ often grazes zero, so the plasmon can be many eV wide, and another zero could have counted. Its energy hasn't been tested against measurement."], "structure": {"cell": {"a": 11.884, "b": 3.28, "c": 9.978, "beta": 115.81}, "sites": [["Pd", "2a", 0, 0, 0], ["Nb", "4i", 0.3158, 0, 0.7076], ["S", "4i", 0.0114, 0, 0.2402], ["S", "4i", 0.2174, 0, 0.1264], ["S", "4i", 0.34, 0, 0.4596]], "relaxed_in": "r²SCAN+rVV10", "starting_structure": "a calculated one from the Materials Project"}, "values": {"unscreened_plasma_energy_of_free_electrons_eV": 1.68, "least_unscreened_plasma_energy_over_polarisations_eV": 0.24, "polarisation_of_plasmon_and_onset": "in the direction in which the crystal conducts best", "lowest_plasmon_eV": 21.88, "interband_onset_eV": null, "reflectance_percent": {"450 nm": 35, "550 nm": 36, "633 nm": 35, "650 nm": 34}, "permittivity_at_633_nm": {"ε1": 13, "ε2": 6.6}, "interband_ε2": {"0.5 eV": 2.2, "0.75 eV": 4.5, "1 eV": 5.7, "1.25 eV": 5.3, "1.5 eV": 4.6, "2 eV": 7.0, "3 eV": 11, "5 eV": 12}, "colour_CIELAB": {"L*": 66, "a*": 0, "b*": 0, "C*": 0}, "sunlight_absorbed_by_an_opaque_piece_percent": 65, "daylight_through_a_10_nm_film_percent": 40, "width_of_hyperbolic_range_eV": 0.26, "absorption_of_a_small_sphere_in_water_um2_per_um3": {"400 to 700 nm": 7.6, "700 to 1350 nm": 3.8}, "mean_interband_ε2_from_800_to_2500_nm": 4.7}, "ground_state": {"method": "r²SCAN+rVV10", "program": "dft", "energy_above_hull_meV_per_atom": 0, "magnetic_order": "none"}, "notes_on_the_results": {"notes": ["The free electrons' plasma energy is 1.68 eV (2.7 along b, 1.0 nearly perpendicular to the ab plane and 0.2 at 10° from a). The plasmon is given for light polarised in the direction in which the crystal conducts best. That polarisation's ε₁ first rises through zero at 0.63 eV, but with an ε₂ of 6.8 that is too damped to count as a plasmon. The lowest zero that is sharp, or has little loss, is the plasmon at 21.88 eV.", "Up to 8 eV, the mean ε₂ of the transitions between bands has local peaks of 7.2 at 0.9 eV, 11 at 3.1 eV and 12 at 4.8 eV. For light polarised in the direction in which the crystal conducts best, the ε₂ of the transitions between bands is already over 1 at 0.3 eV, the lowest energy that is looked at, so no onset is given. A clear window, in which it stays under 1 just above the plasmon, is looked for only where the plasmon lies under 5 eV.", "At 633 nm, by axis, ε is 10 + 6.2i along b, 11 + 3.7i at 17° from a and 18 + 9.9i at 43° from c. Depending on the polarisation, the reflectance runs from 30 to 42%, a contrast of 12 points.", "Between 0.5 and 5 eV, a small sphere of it in water absorbs with its most prominent peak at 1.16 eV, where its cross-section for each volume is 5.0 μm² per μm³ and ε is 0.40 + 7.1i for the polarisation that absorbs most. By 5 eV that cross-section has risen further, to 37. The sphere's plasmon needs ε₁ near −3.5 and a small ε₂.", "From 0.3 eV, the lowest energy that is looked at, to 0.56 eV the crystal is hyperbolic: ε₁ is negative for one polarisation and positive for another, and in both larger in size than ε₂. The loss matters least at 0.44 eV, where ε is −28 + 17i along b and 9.7 + 0.43i at 12° from a. Its upper end is set by the negative ε₁, where ε is −7.6 + 7.6i along b."]}, "run_times": {"this_property": ["r²SCAN+rVV10 single point with independent-particle optics (9 atoms, 400 k-points, 66 empty bands): 4.3 min on 16 vCPUs (AMD EPYC)."]}}